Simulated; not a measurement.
{"step": "SiClCH3* → SiCH3* + Cl*", "face": "MnP-type RhSi(011)", "about": "Part of a network of reactions for the thermal atomic layer deposition of RhSi on itself. The slab was cut from the crystal at rev-vdW-DF2's lattice (a = 5.570, b = 3.107, c = 6.393 Å), and is 7.0 Å thick, with its lowest 50% of atoms held and Si outermost. In rev-vdW-DF2 it had the lowest surface energy of 38 endings of 9 low-index faces that aren't polar, each in its smallest cell, at chemical potentials midway between those of the film's equilibria with its two neighbouring solids. In rev-vdW-DF2's tests of this slab with Cl, CO and an adatom, a finer k-mesh than the energies' moved an energy of adsorption by up to 0.02 eV (1.2%), and more held layers by 0.05 eV (3.8%), where the percentages are of those energies' mean size. The film is taken to be this form of the crystal, though it may grow in another, or be amorphous.", "method": "Plane-wave PAW DFT in our DFT code. rev-vdW-DF2 made the structures and vibrations, from starts that learned potentials proposed, and r²SCAN+rVV10, optB88-vdW and RPBE are single points on those structures. optB88-vdW is close kin to rev-vdW-DF2, so their agreement shows little, and RPBE has no dispersion, so it binds large fragments too weakly. A star marks what is adsorbed. Each fragment is alone in its cell on a clean face, where a film that grows is crowded and rough. Energies are electronic, with no zero-point energy unless they say so. The slab is Rh48Si48, with its lowest 48 atoms held, in a cell of 1.58 nm² by 25 Å, with a dipole correction. Its k-mesh is 2×2 shifted for structures and 2×2 shifted for energies, which are extrapolated from a Gaussian smearing of 0.2 eV. Each energy had a search for lower electronic states. rev-vdW-DF2's also tested for a magnet, and the other methods have spin only where it found one. Wavenumbers are with the slab held still, so by the reduced mass the stretch of a bond to one of its atoms is too low, by up to about half where that atom is much the lighter. Reactants and products are each at their lowest found, and apart, from runs that aren't among those timed here. Atoms count as bonded within 1.22 times the sum of their covalent radii plus 0.1 Å, and hollows of different stacking aren't told apart.", "search": "The learned potential PET-MAD began 18 scans and 40 guesses with the bonds half made, and refined the lowest, which it also tried at 24 other places. Another learned potential climbed from 32 copies of the lowest tops. DFT tried 3 of the lowest paths, and a lower one may exist. Moves between sites and conformers are taken to be faster than the step. One calculator jumped between all these structures, which is the likely cause of any warning on its trajectory's energy.", "known_errors": ["Against 15 barriers of small molecules on Ru, Rh, Ir and NiAl, derived from measurements (three are those of functionals that match molecular beams, one of them RPBE), the mean absolute error was 0.41 eV (46% of the mean size) in rev-vdW-DF2, 0.50 (55%) in r²SCAN+rVV10, 0.35 (39%) in optB88-vdW and 0.16 (18%) in RPBE. On average rev-vdW-DF2 put the 7 from the gas 0.56 eV (77%) too low, the 5 splittings on the surface 0.29 eV (31%) too low and the 3 recombinations 0.28 eV (22%) too high. In rev-vdW-DF2, 29 differences between them of over 0.2 eV (0.87 on average) were 58% off, and 86% had the right sign. So rev-vdW-DF2 missed our pass mark (0.2 eV and 25%, with differences under 50% off and 85% right in sign). RPBE met it. Trends between faces are barely tested. No measured case had a halogen, a precursor or a large ligand, or was on Mo or a silicide.", "A random 162 steps were searched again on PET-MAD alone, about three times as hard and from another seed. In rev-vdW-DF2 its top was over 0.1 eV lower (about 14% of a typical barrier) in 24, and that much higher in 11. Only 10 of the lower ones were converged saddles that lead to the products, and those were at most 0.5 eV lower.", "As a test of the program alone, VASP made r²SCAN+rVV10 single points on the same structures for 1099 steps of smaller fragments without spin. Its barriers differed from our DFT code's by a mean 0.004 eV (0.6% of their mean size), and by at most 0.03."], "outcome": "The top is a saddle that was converged on DFT's forces, with a negative curvature along its mode. DFT relaxations from its two sides gave the structures before and after it. Those could stop at 0.05 eV/Å, so either may be a shelf and no true minimum.", "top_above_the_reactants_eV": {"rev-vdW-DF2": 0.24, "r²SCAN+rVV10": 0.25, "optB88-vdW": 0.26, "RPBE": 0.19, "range": "0.07 eV, 30% of their mean size (0.02 eV without RPBE)"}, "reaction_energy_eV": {"rev-vdW-DF2": -0.01, "r²SCAN+rVV10": -0.02, "optB88-vdW": -0.01, "RPBE": -0.26, "range": "0.25 eV, of values near zero (0.01 eV without RPBE)", "signs": "too near zero to tell"}, "rates": {"about": "By transition-state theory, at kT/h over the highest in free energy of the top and the two sides, with no tunnelling, diffusion or count of equivalent paths. Where two fragments meet, a constant is per site, and is to be multiplied by both coverages. The adsorbate's atoms vibrate harmonically on a rigid slab, with imaginary modes and those under 50 cm⁻¹ raised to that, which understates the entropy of what is loosely bound.", "°C": [200, 300, 400], "forward": {"rev-vdW-DF2_zero_point_change_to_the_top_eV": -0.02, "rev-vdW-DF2_prefactor_over_the_top_at_300_°C_per_s": "5.3e+12", "log10_rate_constant_per_s": {"rev-vdW-DF2": [10.4, 10.8, 11.1], "r²SCAN+rVV10": [10.3, 10.8, 11.1], "optB88-vdW": [10.2, 10.7, 11.0], "RPBE": [10.9, 11.2, 11.5], "range": [0.7, 0.5, 0.5], "range_without_RPBE": [0.2, 0.1, 0.1]}}, "backward": {"rev-vdW-DF2_zero_point_change_to_the_top_eV": 0.0, "rev-vdW-DF2_prefactor_over_the_top_at_300_°C_per_s": "1.9e+12", "log10_rate_constant_per_s": {"rev-vdW-DF2": [9.6, 10.1, 10.4], "r²SCAN+rVV10": [9.5, 9.9, 10.3], "optB88-vdW": [9.5, 10.0, 10.3], "RPBE": [7.4, 8.3, 8.9], "range": [2.2, 1.8, 1.5], "range_without_RPBE": [0.1, 0.2, 0.1]}}}, "in_rev-vdW-DF2": {"apart": {"SiClCH3*": "Si to 2 Rh", "SiCH3*": "Si to 4 Rh and 2 Si", "Cl*": "Cl to 1 Si"}, "along_the_path": {"before": {"eV_against_the_top_on_the_structures_mesh": -0.23, "parting_Si5–Cl6_Å": 2.13, "bonded": "Si to 2 Rh"}, "top": {"eV_against_the_top_on_the_structures_mesh": 0.0, "parting_Si5–Cl6_Å": 3.25, "bonded": "Si to 2 Rh and 1 Si; Cl to 1 Si"}, "after": {"eV_against_the_top_on_the_structures_mesh": -0.35, "parting_Si5–Cl6_Å": 4.18, "bonded": "Si to 3 Rh and 2 Si; Cl to 1 Si"}}, "at_the_top": {"bonds_to_the_slab_Å": {"Si5–Rh(s)": [2.25, 2.3], "Si5–Si(s)": [2.89], "Cl6–Si(s)": [2.15]}, "own_bonds_Å": {"C1–H2": 1.1, "C1–H3": 1.1, "C1–H4": 1.1, "C1–Si5": 1.87}, "bader_charge_e": 0.17, "bader_charges_e": {"C1": -0.76, "H2": 0.05, "H3": 0.05, "H4": 0.05, "Si5": 1.51, "Cl6": -0.74}, "work_function_eV": {"clean": 4.84, "with_it": 4.61}, "d_band_centre_of_the_bonded_atoms_when_clean_eV": -2.07, "largest_move_of_a_slab_atom_Å": 0.24, "wavenumbers_cm-1": "82i 68 79 92 116 127 259 283 292 697 716 734 1207 1376 1382 2939 3026 3036", "structure_Å": "C1 0.00 0.00 2.81; H2 0.23 1.08 2.77; H3 -0.85 -0.16 3.50; H4 0.88 -0.54 3.18; Si5 -0.44 -0.60 1.10; Cl6 -0.10 -3.59 2.34; Si(s) -0.13 0.72 -1.46; Rh(s) 0.48 -1.53 -0.73; Rh(s) -2.14 -0.54 -0.44; Si(s) 0.23 -3.82 0.23"}}, "run_times": ["a search for a fragment's poses with the learned potential PET-MAD (102 atoms): 357 s on 16 vCPUs (AMD EPYC).", "a search for a step's saddles with the learned potential PET-MAD (102 atoms): 530 s on 16 vCPUs (Intel Xeon).", "rev-vdW-DF2 search for a saddle and its ends in our DFT code, with the learned potential PET-MAD choosing the steps (102 atoms): 1,186 s on 16 vCPUs (AMD EPYC).", "rev-vdW-DF2 relaxation of a slab in our DFT code (96 atoms): 34 s on 16 vCPUs (AMD EPYC).", "rev-vdW-DF2 single point on a slab in our DFT code, with a search for lower electronic states, 3 runs (96 to 102 atoms): 30 to 707 s each on 16 vCPUs (AMD EPYC, Intel Xeon).", "r²SCAN+rVV10 single point on a slab in our DFT code, with a search for lower electronic states, 2 runs (96 to 102 atoms): 138 to 143 s each on 16 vCPUs (AMD EPYC).", "optB88-vdW single point on a slab in our DFT code, with a search for lower electronic states, 2 runs (96 to 102 atoms): 26 to 171 s each on 16 vCPUs (AMD EPYC, Intel Xeon).", "RPBE single point on a slab in our DFT code, with a search for lower electronic states, 2 runs (96 to 102 atoms): 19 to 85 s each on 16 vCPUs (AMD EPYC, Intel Xeon).", "searches for saddles and their ends with a learned potential, and not DFT (102 atoms): 31 s on one shared H100.", "rev-vdW-DF2 force constants of an adsorbate by finite differences in our DFT code (102 atoms): 2,795 s on 16 vCPUs (Intel Xeon)."]}